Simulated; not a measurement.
{"formula": "CsMo3S3", "space_group": "P6_3/m", "property": "Bader charges", "method": {"name": "r²SCAN, with Bader's analysis of the density", "program": "our DFT code", "known_error": "In our tests on over 100 crystals, our DFT code's and VASP's mean charges of an element differed by 0.01 e in the median, and by about 0.3 e at most, in perchlorates, where our DFT code's match a calculation with all the electrons."}, "notes": ["A Bader charge is not an oxidation state: in a salt it's usually smaller, and in an alloy it also counts how the atoms share the space.", "Our own script averages the atoms' charges, and gives any maximum of the density on a bond between two like atoms of a non-metal or metalloid to those atoms.", "Electrons between the atoms, as in an electride, count as an atom's unless the density has a maximum there."], "caution": "The crystal's structure or ground state is in some doubt; see the notes after the results.", "structure": {"cell": {"a": 9.414, "c": 4.426}, "sites": [["Cs", "2c", "1/3", "2/3", 0.25], ["Mo", "6h", 0.0249, 0.1728, 0.25], ["S", "6h", 0.3276, 0.2786, 0.25]], "relaxed_in": "r²SCAN", "starting_structure": "a calculated one from the Materials Project"}, "values": {"mean_charges_e": {"Cs": 0.84, "Mo": 0.77, "S": -1.05}, "mean_basin_volumes_Å3": {"Cs": 37.8, "Mo": 14.3, "S": 29.8}}, "ground_state": {"method": "r²SCAN", "program": "our DFT code", "energy_above_hull_meV_per_atom": 0, "magnetic_order": "none"}, "notes_on_the_results": {"notes": ["The remaining notes are on the crystal's structure and ground state.", "The ground state's bands, in r²SCAN, touch or overlap only slightly, and that functional can close a real gap."]}, "run_times": {"this_property": ["Our DFT code, r²SCAN single point with Bader charges (14 atoms, 144 k-points): 22 s on 4 vCPUs (AMD EPYC)."]}}